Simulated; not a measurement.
{"formula": "LiYF4", "space_group": "I4_1/a", "property": "the optical frequencies, with the atoms that move in each", "method": {"name": "lattice dynamics at Γ, starting from the crystal as relaxed in optB86b-vdW", "program": "VASP 6.6.1", "run_in": "optB86b-vdW", "as_run": ["VASP calculated the vibrations at Γ from displacements in optB86b-vdW, for the relaxed crystal."], "in_general": "The harmonic frequencies at the zone centre of the primitive cell are calculated in the ground state's own method and magnetic order, for a metal or an insulator. They leave out the longitudinal shift, anharmonicity and the rest of the zone, so they can't show that a crystal is stable. Against 15 or more crystals' measurements, r²SCAN's and HSE06's highest frequency was typically 2 or 3% off, more if soft. Our DFT code gives the force constants, or VASP the forces on displaced atoms, from which our own scripts take them. The scripts impose the crystal's symmetry and the acoustic sum rule, and find the modes."}, "notes": ["VASP calculated the vibrations at Γ from displacements in optB86b-vdW, for the relaxed crystal."], "values": {"lowest_optical_vibration_at_Γ_in_cm⁻¹": 139, "highest_vibration_at_Γ_without_the_longitudinal_shift_in_cm⁻¹": 472}, "structure": {"origin_choice": 2, "cell": {"a": 5.178, "c": 10.756}, "sites": [["Li", "4a", 0, 0.25, 0.125], ["Y", "4b", 0, 0.25, 0.625], ["F", "16f", 0.165, 0.0305, 0.7938]], "relaxed_in": "optB86b-vdW", "starting_structure": "a measured one from the Crystallography Open Database"}, "notes_on_the_results": {"notes": ["Optical vibrations at Γ in cm⁻¹, each with the element that has the largest share of its kinetic energy: 139 (×2, 88% F), 147 (100% F), 151 (×2, 63% F), 173 (59% F), 195 (×2, 54% Y), 196 (83% F), 232 (100% F), 237 (50% Y), 244 (42% F), 250 (100% F), 284 (×2, 80% F), 314 (×2, 96% F), 320 (×2, 75% F), 320 (73% F), 355 (100% F), 355 (72% F), 364 (×2, 67% F), 367 (59% F), 371 (85% F), 424 (100% F), 430 (60% Li), 439 (100% F), 449 (×2, 87% Li), 472 (×2, 67% Li). In a polar crystal these are the transverse frequencies.", "Each element's frequency in cm⁻¹, if one of its atoms moved in every primitive cell, all in step, with the other atoms held, as a root mean square over sites and directions: Li 403, Y 209 and F 296. The root mean square of all the frequencies at Γ, with the three acoustic ones as zero, is 305 cm⁻¹."]}, "run_times": {"this_calculation": ["VASP, optB86b-vdW forces in one displaced cell for Γ phonons, 14 runs (12 atoms, 75 k-points): 75 s to 3.8 min each on 16 vCPUs, summing to 30 min."]}}